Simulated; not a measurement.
{"material": "amorphous Si₀.₉Be₀.₁O₁.₁₆N₀.₅ on GaN", "family": "amorphous insulators on GaN and silicon carbide", "design": {"channel": "GaN", "host": "Si", "guest": "Be", "share": 0.1, "nitrogen": 0.3}, "what": "one periodic stack of amorphous Si₀.₉Be₀.₁O₁.₁₆N₀.₅ and GaN(0001), with two interfaces", "formula": "Be5Ga120H18N146O63Si44", "method": "Quenched from the melt with the learned potential PET-MAD, and partly relaxed in r²SCAN with the channel's inner planes held. The barriers use this stack's line-up, HSE06 edges for the channel, and dielectric-dependent PBE0 edges for the vibrating glass. The channel is two mirrored halves, whose backs are capped with hydrogen and face each other across a gap.", "check_against_measurements": {"summary": "Barriers for holes were compared with 18 photoemission values from three groups, mostly of simple oxides on GaN. A change of insulator within one group's values was 0.63 eV off, against 1.03 eV for predicting no change, but among the metal oxides alone it was hardly better than predicting no change. Barriers for electrons failed the same check (1.6 eV off, no better than no change), and oxynitrides, the interface's own dipole and the other properties are unchecked.", "properties": {"barrier for holes": {"bar": "missed, with an error in a change of 0.63 eV, where 0.5 was allowed and predicting no change gives 1.03", "least_change_taken_as_resolved": "0.65 eV"}}, "failed": {"barrier for electrons": "an error in a change of 1.63 eV, against a bar of 0.50 and 1.60 for predicting no change"}}, "known_limit": "Against 12 measured cases on GaN and SiC, ten of this method's conduction edges were within about 0.8 eV, as often high as low. MgO's was about 3 eV too low, and that of an oxide of Al and Ti 1.5 eV too high. So a change in the barrier for electrons between insulators was no better than predicting none.", "caveats": ["By our own rule, a cell is partly crystallised if its cations' strongest Bragg peak is over half a perfect crystal's. Glassy ones have 0.15 to 0.4 of it, and some lie between.", "The hybrid's gaps of these glasses can miss those of real films by about 2 eV either way. Silica's is 9.9 eV against a measured 8.9 (Afanas'ev and Stesmans, 2000), and MgO's barriers on GaN are 2.3 eV for holes and 0.1 for electrons, against a measured 1.2 and 2.8 (Supardan and colleagues, 2019)."], "against_photoemission": "This very pair wasn't compared. In the check's SiO₂ on GaN, the barrier for holes is within 0.1 eV of the median of 2 series of measurements (whose values span 1.2 eV). Nitrogen moves the valence edge, and this design may miss by another amount.", "quench_ps": 13.8, "partly_crystallised": false, "strongest_bragg_peak_of_the_cations": 0.2, "barriers_ev": {"electrons": null, "holes": null}, "r2scan_gap_at_one_k_point_ev": 0.22, "largest_force_left_ev_angstrom": 0.081, "structure_from_learned_potential": {"lattice_angstrom": [[9.567, 5.524, 0.0], [-9.567, 5.524, 0.0], [0.0, 0.0, 46.582]], "sites_fractional": [["Ga", 0.0093, 0.504, 0.603], ["Ga", 0.1644, 0.8344, 0.6048], ["Ga", 0.0059, 0.0014, 0.6057], ["Ga", 0.1674, 0.3292, 0.5992], ["Ga", 0.3369, 0.6683, 0.6007], ["Ga", 0.3334, 0.1681, 0.6039], ["Ga", 0.4978, 0.4946, 0.5942], ["Ga", 0.6741, 0.8319, 0.6032], ["Ga", 0.4981, 0.9897, 0.6044], ["Ga", 0.6764, 0.3344, 0.6052], ["Ga", 0.8382, 0.6747, 0.5979], ["Ga", 0.8332, 0.1664, 0.5964], ["N", 0.1704, 0.6721, 0.5887], ["N", 0.3359, 0.0005, 0.5912], ["N", 0.1687, 0.1649, 0.5873], ["N", 0.3326, 0.4968, 0.5866], ["N", 0.507, 0.8306, 0.5884], ["N", 0.5074, 0.3308, 0.5898], ["N", 0.6609, 0.6622, 0.5864], ["N", 0.8377, 0.0005, 0.5898], ["N", 0.6632, 0.1619, 0.5893], ["N", 0.8393, 0.5042, 0.5896], ["N", 0.0088, 0.8418, 0.587], ["N", 0.0007, 0.3331, 0.5877], ["Ga", 0.1667, 0.6684, 0.5468], ["Ga", 0.333, 0.9993, 0.548], ["Ga", 0.1666, 0.1652, 0.5463], ["Ga", 0.3323, 0.5001, 0.5449], ["Ga", 0.5013, 0.8334, 0.5467], ["Ga", 0.5007, 0.3304, 0.5464], ["Ga", 0.6666, 0.6677, 0.5448], ["Ga", 0.8348, 0.9986, 0.5466], ["Ga", 0.6642, 0.1654, 0.5465], ["Ga", 0.8341, 0.4999, 0.547], ["Ga", 0.0032, 0.8363, 0.5461], ["Ga", 0.0009, 0.3345, 0.5454], ["N", 0.0, 0.5, 0.5328], ["N", 0.1667, 0.8333, 0.5328], ["N", 0.0, 0.0, 0.5328], ["N", 0.1667, 0.3333, 0.5328], ["N", 0.3333, 0.6667, 0.5328], ["N", 0.3333, 0.1667, 0.5328], ["N", 0.5, 0.5, 0.5328], ["N", 0.6667, 0.8333, 0.5328], ["N", 0.5, 0.0, 0.5328], ["N", 0.6667, 0.3333, 0.5328], ["N", 0.8333, 0.6667, 0.5328], ["N", 0.8333, 0.1667, 0.5328], ["Ga", 0.0, 0.5, 0.4908], ["Ga", 0.1667, 0.8333, 0.4908], ["Ga", 0.0, 0.0, 0.4908], ["Ga", 0.1667, 0.3333, 0.4908], ["Ga", 0.3333, 0.6667, 0.4908], ["Ga", 0.3333, 0.1667, 0.4908], ["Ga", 0.5, 0.5, 0.4908], ["Ga", 0.6667, 0.8333, 0.4908], ["Ga", 0.5, 0.0, 0.4908], ["Ga", 0.6667, 0.3333, 0.4908], ["Ga", 0.8333, 0.6667, 0.4908], ["Ga", 0.8333, 0.1667, 0.4908], ["N", 0.1667, 0.6667, 0.4771], ["N", 0.3333, 1.0, 0.4771], ["N", 0.1667, 0.1667, 0.4771], ["N", 0.3333, 0.5, 0.4771], ["N", 0.5, 0.8333, 0.4771], ["N", 0.5, 0.3333, 0.4771], ["N", 0.6667, 0.6667, 0.4771], ["N", 0.8333, 1.0, 0.4771], ["N", 0.6667, 0.1667, 0.4771], ["N", 0.8333, 0.5, 0.4771], ["N", 0.0, 0.8333, 0.4771], ["N", 1.0, 0.3333, 0.4771], ["Ga", 0.1667, 0.6667, 0.4351], ["Ga", 0.3333, 1.0, 0.4351], ["Ga", 0.1667, 0.1667, 0.4351], ["Ga", 0.3333, 0.5, 0.4351], ["Ga", 0.5, 0.8333, 0.4351], ["Ga", 0.5, 0.3333, 0.4351], ["Ga", 0.6667, 0.6667, 0.4351], ["Ga", 0.8333, 1.0, 0.4351], ["Ga", 0.6667, 0.1667, 0.4351], ["Ga", 0.8333, 0.5, 0.4351], ["Ga", 0.0, 0.8333, 0.4351], ["Ga", 1.0, 0.3333, 0.4351], ["N", 0.0, 0.5, 0.4213], ["N", 0.1667, 0.8333, 0.4213], ["N", 0.0, 0.0, 0.4213], ["N", 0.1667, 0.3333, 0.4213], ["N", 0.3333, 0.6667, 0.4213], ["N", 0.3333, 0.1667, 0.4213], ["N", 0.5, 0.5, 0.4213], ["N", 0.6667, 0.8333, 0.4213], ["N", 0.5, 0.0, 0.4213], ["N", 0.6667, 0.3333, 0.4213], ["N", 0.8333, 0.6667, 0.4213], ["N", 0.8333, 0.1667, 0.4213], ["Ga", 0.0, 0.5, 0.3793], ["Ga", 0.1667, 0.8333, 0.3793], ["Ga", 0.0, 0.0, 0.3793], ["Ga", 0.1667, 0.3333, 0.3793], ["Ga", 0.3333, 0.6667, 0.3793], ["Ga", 0.3333, 0.1667, 0.3793], ["Ga", 0.5, 0.5, 0.3793], ["Ga", 0.6667, 0.8333, 0.3793], ["Ga", 0.5, 0.0, 0.3793], ["Ga", 0.6667, 0.3333, 0.3793], ["Ga", 0.8333, 0.6667, 0.3793], ["Ga", 0.8333, 0.1667, 0.3793], ["N", 0.1667, 0.6667, 0.3656], ["N", 0.3333, 1.0, 0.3656], ["N", 0.1667, 0.1667, 0.3656], ["N", 0.3333, 0.5, 0.3656], ["N", 0.5, 0.8333, 0.3656], ["N", 0.5, 0.3333, 0.3656], ["N", 0.6667, 0.6667, 0.3656], ["N", 0.8333, 1.0, 0.3656], ["N", 0.6667, 0.1667, 0.3656], ["N", 0.8333, 0.5, 0.3656], ["N", 0.0, 0.8333, 0.3656], ["N", 1.0, 0.3333, 0.3656], ["H", 0.3333, 1.0, 0.3437], ["H", 0.1667, 0.1667, 0.3437], ["H", 0.3333, 0.5, 0.3437], ["H", 0.5, 0.8333, 0.3437], ["H", 0.6667, 0.6667, 0.3437], ["H", 0.6667, 0.1667, 0.3437], ["H", 0.8333, 0.5, 0.3437], ["H", 0.0, 0.8333, 0.3437], ["H", 1.0, 0.3333, 0.3437], ["Ga", 0.0043, 0.501, 1.0], ["Ga", 0.1671, 0.8368, 0.9994], ["Ga", 0.9937, 0.9915, 0.0023], ["Ga", 0.1646, 0.3248, 0.0002], ["Ga", 0.3315, 0.6679, 0.0032], ["Ga", 0.3376, 0.1704, 0.0013], ["Ga", 0.4981, 0.5024, 0.9986], ["Ga", 0.6605, 0.833, 0.0009], ["Ga", 0.4967, 0.0048, 0.9979], ["Ga", 0.6761, 0.3417, 0.9998], ["Ga", 0.8398, 0.6692, 0.0037], ["Ga", 0.8267, 0.1611, 0.9965], ["N", 0.1667, 0.668, 0.0147], ["N", 0.3338, 0.0042, 0.0137], ["N", 0.1668, 0.1621, 0.0144], ["N", 0.3287, 0.4967, 0.0139], ["N", 0.4959, 0.8376, 0.0145], ["N", 0.5047, 0.3392, 0.0127], ["N", 0.6664, 0.6671, 0.0126], ["N", 0.8263, 0.0001, 0.0138], ["N", 0.669, 0.1704, 0.0125], ["N", 0.84, 0.5029, 0.0157], ["N", 0.0037, 0.8334, 0.0162], ["N", 0.9967, 0.3264, 0.0109], ["Ga", 0.1661, 0.6671, 0.0562], ["Ga", 0.3336, 0.0001, 0.0556], ["Ga", 0.167, 0.1659, 0.0562], ["Ga", 0.3326, 0.4992, 0.056], ["Ga", 0.4995, 0.8348, 0.0561], ["Ga", 0.5013, 0.3345, 0.0555], ["Ga", 0.6662, 0.6666, 0.0557], ["Ga", 0.832, 0.0008, 0.0557], ["Ga", 0.6674, 0.1669, 0.0549], ["Ga", 0.8343, 0.4999, 0.0567], ["Ga", 0.0015, 0.8336, 0.057], ["Ga", 0.9988, 0.3318, 0.0549], ["N", 0.0, 0.5, 0.0695], ["N", 0.1667, 0.8333, 0.0695], ["N", 0.0, 0.0, 0.0695], ["N", 0.1667, 0.3333, 0.0695], ["N", 0.3333, 0.6667, 0.0695], ["N", 0.3333, 0.1667, 0.0695], ["N", 0.5, 0.5, 0.0695], ["N", 0.6667, 0.8333, 0.0695], ["N", 0.5, 0.0, 0.0695], ["N", 0.6667, 0.3333, 0.0695], ["N", 0.8333, 0.6667, 0.0695], ["N", 0.8333, 0.1667, 0.0695], ["Ga", 0.0, 0.5, 0.1115], ["Ga", 0.1667, 0.8333, 0.1115], ["Ga", 0.0, 0.0, 0.1115], ["Ga", 0.1667, 0.3333, 0.1115], ["Ga", 0.3333, 0.6667, 0.1115], ["Ga", 0.3333, 0.1667, 0.1115], ["Ga", 0.5, 0.5, 0.1115], ["Ga", 0.6667, 0.8333, 0.1115], ["Ga", 0.5, 0.0, 0.1115], ["Ga", 0.6667, 0.3333, 0.1115], ["Ga", 0.8333, 0.6667, 0.1115], ["Ga", 0.8333, 0.1667, 0.1115], ["N", 0.1667, 0.6667, 0.1253], ["N", 0.3333, 1.0, 0.1253], ["N", 0.1667, 0.1667, 0.1253], ["N", 0.3333, 0.5, 0.1253], ["N", 0.5, 0.8333, 0.1253], ["N", 0.5, 0.3333, 0.1253], ["N", 0.6667, 0.6667, 0.1253], ["N", 0.8333, 1.0, 0.1253], ["N", 0.6667, 0.1667, 0.1253], ["N", 0.8333, 0.5, 0.1253], ["N", 0.0, 0.8333, 0.1253], ["N", 1.0, 0.3333, 0.1253], ["Ga", 0.1667, 0.6667, 0.1673], ["Ga", 0.3333, 1.0, 0.1673], ["Ga", 0.1667, 0.1667, 0.1673], ["Ga", 0.3333, 0.5, 0.1673], ["Ga", 0.5, 0.8333, 0.1673], ["Ga", 0.5, 0.3333, 0.1673], ["Ga", 0.6667, 0.6667, 0.1673], ["Ga", 0.8333, 1.0, 0.1673], ["Ga", 0.6667, 0.1667, 0.1673], ["Ga", 0.8333, 0.5, 0.1673], ["Ga", 0.0, 0.8333, 0.1673], ["Ga", 1.0, 0.3333, 0.1673], ["N", 0.0, 0.5, 0.181], ["N", 0.1667, 0.8333, 0.181], ["N", 0.0, 0.0, 0.181], ["N", 0.1667, 0.3333, 0.181], ["N", 0.3333, 0.6667, 0.181], ["N", 0.3333, 0.1667, 0.181], ["N", 0.5, 0.5, 0.181], ["N", 0.6667, 0.8333, 0.181], ["N", 0.5, 0.0, 0.181], ["N", 0.6667, 0.3333, 0.181], ["N", 0.8333, 0.6667, 0.181], ["N", 0.8333, 0.1667, 0.181], ["Ga", 0.0, 0.5, 0.223], ["Ga", 0.1667, 0.8333, 0.223], ["Ga", 0.0, 0.0, 0.223], ["Ga", 0.1667, 0.3333, 0.223], ["Ga", 0.3333, 0.6667, 0.223], ["Ga", 0.3333, 0.1667, 0.223], ["Ga", 0.5, 0.5, 0.223], ["Ga", 0.6667, 0.8333, 0.223], ["Ga", 0.5, 0.0, 0.223], ["Ga", 0.6667, 0.3333, 0.223], ["Ga", 0.8333, 0.6667, 0.223], ["Ga", 0.8333, 0.1667, 0.223], ["N", 0.1667, 0.6667, 0.2368], ["N", 0.3333, 1.0, 0.2368], ["N", 0.1667, 0.1667, 0.2368], ["N", 0.3333, 0.5, 0.2368], ["N", 0.5, 0.8333, 0.2368], ["N", 0.5, 0.3333, 0.2368], ["N", 0.6667, 0.6667, 0.2368], ["N", 0.8333, 1.0, 0.2368], ["N", 0.6667, 0.1667, 0.2368], ["N", 0.8333, 0.5, 0.2368], ["N", 0.0, 0.8333, 0.2368], ["N", 1.0, 0.3333, 0.2368], ["H", 0.3333, 1.0, 0.2587], ["H", 0.1667, 0.1667, 0.2587], ["H", 0.3333, 0.5, 0.2587], ["H", 0.5, 0.8333, 0.2587], ["H", 0.6667, 0.6667, 0.2587], ["H", 0.6667, 0.1667, 0.2587], ["H", 0.8333, 0.5, 0.2587], ["H", 0.0, 0.8333, 0.2587], ["H", 1.0, 0.3333, 0.2587], ["N", 0.5142, 0.0332, 0.9582], ["O", 0.2365, 0.224, 0.8303], ["Be", 0.2945, 0.4226, 0.6958], ["Si", 0.016, 0.7749, 0.6697], ["O", 0.4158, 0.2381, 0.8725], ["Si", 0.0903, 0.0789, 0.8338], ["Si", 0.731, 0.798, 0.7482], ["O", 0.4621, 0.0091, 0.8255], ["O", 0.7707, 0.6628, 0.8729], ["Si", 0.4585, 0.7095, 0.7193], ["Si", 0.5822, 0.9196, 0.6654], ["Si", 0.8559, 0.1371, 0.8144], ["O", 0.7948, 0.1152, 0.9538], ["Be", 0.4984, 0.7343, 0.7837], ["N", 0.8642, 0.2403, 0.8428], ["Si", 0.7693, 0.7799, 0.6586], ["Si", 0.7455, 0.6073, 0.9047], ["O", 0.3189, 0.625, 0.6382], ["O", 0.7305, 0.3994, 0.9626], ["O", 0.0538, 0.4434, 0.7333], ["O", 0.6509, 0.8341, 0.8645], ["O", 0.8982, 0.6107, 0.6638], ["O", 0.3847, 0.2163, 0.9571], ["N", 0.0315, 0.484, 0.643], ["N", 0.692, 0.982, 0.8146], ["O", 0.8879, 0.6805, 0.9637], ["Si", 0.8283, 0.1172, 0.918], ["Si", 0.8848, 0.4584, 0.6598], ["O", 0.5911, 0.0955, 0.7754], ["N", 0.5718, 0.6923, 0.8087], ["Si", 0.4216, 0.9501, 0.8583], ["Si", 0.4703, 0.6626, 0.9467], ["O", 0.306, 0.6657, 0.7314], ["O", 0.1757, 0.0215, 0.7197], ["O", 0.1216, 0.8373, 0.6431], ["O", 0.6451, 0.6255, 0.6691], ["N", 0.185, 0.7195, 0.9134], ["Si", 0.3823, 0.3123, 0.8457], ["Si", 0.4092, 0.4378, 0.7491], ["O", 0.7652, 0.734, 0.926], ["N", 0.0414, 0.8844, 0.9164], ["O", 0.6588, 0.4727, 0.7142], ["O", 0.0475, 0.0303, 0.8661], ["O", 0.48, 0.9313, 0.6417], ["O", 0.3483, 0.2764, 0.7407], ["N", 0.8478, 0.2463, 0.8954], ["Si", 0.6506, 0.6082, 0.7941], ["O", 0.8517, 0.5535, 0.9159], ["O", 0.2644, 0.9309, 0.8609], ["N", 0.5262, 0.8233, 0.6941], ["N", 0.9617, 0.9637, 0.9637], ["O", 0.8281, 0.78, 0.6272], ["Si", 0.9951, 0.3512, 0.8691], ["O", 0.9811, 0.1034, 0.8154], ["N", 0.2091, 0.8441, 0.7571], ["O", 0.5796, 0.0647, 0.8719], ["O", 0.3021, 0.324, 0.9125], ["Si", 0.6697, 0.3916, 0.8271], ["Si", 0.8416, 0.7014, 0.8418], ["O", 0.5932, 0.4663, 0.9031], ["N", 0.7423, 0.5658, 0.8187], ["O", 0.2188, 0.4954, 0.686], ["O", 0.2806, 0.4564, 0.7606], ["O", 0.5362, 0.488, 0.7717], ["O", 0.0989, 0.7808, 0.6994], ["N", 0.4519, 0.5357, 0.7153], ["Si", 0.8706, 0.5257, 0.9492], ["O", 0.8269, 0.8318, 0.8299], ["N", 0.6857, 0.3395, 0.8618], ["O", 0.6655, 0.969, 0.9133], ["O", 0.7059, 0.0867, 0.6677], ["Si", 0.168, 0.8778, 0.7273], ["Si", 0.2649, 0.4042, 0.8873], ["Si", 0.1955, 0.5355, 0.7509], ["Si", 0.1997, 0.1768, 0.7238], ["O", 0.5048, 0.3467, 0.8229], ["N", 0.4499, 0.503, 0.9582], ["Si", 0.6207, 0.5856, 0.703], ["O", 0.6816, 0.8604, 0.647], ["Si", 0.6793, 0.2173, 0.672], ["N", 0.732, 0.3333, 0.6431], ["O", 0.1965, 0.7788, 0.8144], ["N", 0.2141, 0.2522, 0.6913], ["N", 0.0197, 0.525, 0.9589], ["Si", 0.9203, 0.1295, 0.7515], ["O", 0.0808, 0.1669, 0.7465], ["O", 0.1719, 0.2642, 0.9603], ["O", 0.5917, 0.81, 0.9625], ["N", 0.1863, 0.821, 0.9603], ["O", 0.724, 0.3247, 0.803], ["N", 0.3966, 0.7981, 0.8748], ["O", 0.8267, 0.9612, 0.7518], ["Si", 0.4545, 0.1183, 0.9382], ["O", 0.1223, 0.9687, 0.8174], ["O", 0.5679, 0.2299, 0.9158], ["Si", 0.5533, 0.8296, 0.8904], ["Si", 0.1474, 0.8585, 0.8351], ["O", 0.3218, 0.2113, 0.6412], ["Si", 0.54, 0.9743, 0.7999], ["O", 0.7702, 0.7168, 0.7715], ["Be", 0.0351, 0.108, 0.9472], ["O", 0.3766, 0.4425, 0.8613], ["O", 0.0434, 0.0781, 0.6425], ["Si", 0.2215, 0.6423, 0.8853], ["N", 0.8714, 0.2037, 0.7796], ["Be", 0.023, 0.9996, 0.8968], ["Si", 0.3347, 0.3356, 0.9461], ["O", 0.3236, 0.0177, 0.9179], ["Si", 0.6789, 0.8326, 0.8297], ["O", 0.1809, 0.3479, 0.6399], ["Si", 0.1828, 0.8697, 0.9246], ["O", 0.9136, 0.841, 0.677], ["O", 0.9989, 0.7413, 0.8479], ["N", 0.7655, 0.3315, 0.7437], ["N", 0.5579, 0.2004, 0.6952], ["O", 0.7319, 0.7345, 0.7173], ["Si", 0.6716, 0.334, 0.7144], ["O", 0.1629, 0.5955, 0.7789], ["O", 0.5123, 0.7052, 0.9138], ["Si", 0.1861, 0.2067, 0.6559], ["N", 0.0834, 0.5248, 0.8662], ["Si", 0.8988, 0.3368, 0.7229], ["Si", 0.25, 0.7667, 0.783], ["Si", 0.737, 0.2434, 0.7751], ["Be", 0.6238, 0.9804, 0.9478], ["Si", 0.186, 0.4977, 0.6532], ["N", 0.4223, 0.8192, 0.7869], ["O", 0.9635, 0.0916, 0.9167], ["O", 0.3176, 0.6549, 0.9595], ["Si", 0.1747, 0.669, 0.9482], ["N", 0.8361, 0.3668, 0.6918], ["O", 0.5614, 0.7513, 0.7506], ["O", 0.2713, 0.5392, 0.9021], ["Si", 0.9183, 0.8243, 0.9428], ["Si", 0.5657, 0.3201, 0.8886], ["O", 0.1082, 0.2993, 0.8758], ["O", 0.8814, 0.1829, 0.7223], ["Si", 0.7312, 0.2107, 0.867]]}, "structure_after_r2scan": {"lattice_angstrom": [[9.567, 5.524, 0.0], [-9.567, 5.524, 0.0], [0.0, 0.0, 46.582]], "sites_fractional": [["Ga", 0.0097, 0.5041, 0.6033], ["Ga", 0.1643, 0.8342, 0.6052], ["Ga", 0.0058, 0.0014, 0.6061], ["Ga", 0.1675, 0.329, 0.5998], ["Ga", 0.3378, 0.6685, 0.601], ["Ga", 0.333, 0.168, 0.6044], ["Ga", 0.4978, 0.4947, 0.5952], ["Ga", 0.6747, 0.8319, 0.6037], ["Ga", 0.4986, 0.99, 0.6047], ["Ga", 0.6773, 0.3347, 0.6056], ["Ga", 0.8384, 0.6747, 0.5984], ["Ga", 0.8334, 0.1669, 0.5979], ["N", 0.1712, 0.6725, 0.5887], ["N", 0.3357, 0.0002, 0.5913], ["N", 0.1691, 0.1655, 0.5874], ["N", 0.3325, 0.4964, 0.5866], ["N", 0.5076, 0.8308, 0.5884], ["N", 0.5075, 0.3309, 0.5899], ["N", 0.6609, 0.6621, 0.5865], ["N", 0.8377, 0.0009, 0.5899], ["N", 0.6637, 0.1619, 0.5893], ["N", 0.8402, 0.5048, 0.5896], ["N", 0.0087, 0.8415, 0.5872], ["N", 0.0008, 0.3328, 0.5879], ["Ga", 0.1668, 0.6686, 0.5471], ["Ga", 0.3329, 0.9993, 0.5484], ["Ga", 0.1666, 0.1653, 0.5466], ["Ga", 0.3323, 0.5, 0.5452], ["Ga", 0.5014, 0.8334, 0.547], ["Ga", 0.5007, 0.3306, 0.5468], ["Ga", 0.6664, 0.6676, 0.5451], ["Ga", 0.8348, 0.9991, 0.547], ["Ga", 0.6645, 0.1653, 0.5469], ["Ga", 0.8343, 0.5002, 0.5472], ["Ga", 0.0033, 0.8364, 0.5464], ["Ga", 0.0006, 0.3342, 0.5459], ["N", 0.0, 0.5, 0.5328], ["N", 0.1667, 0.8333, 0.5328], ["N", 0.0, 0.0, 0.5328], ["N", 0.1667, 0.3333, 0.5328], ["N", 0.3333, 0.6667, 0.5328], ["N", 0.3333, 0.1667, 0.5328], ["N", 0.5, 0.5, 0.5328], ["N", 0.6667, 0.8333, 0.5328], ["N", 0.5, 0.0, 0.5328], ["N", 0.6667, 0.3333, 0.5328], ["N", 0.8333, 0.6667, 0.5328], ["N", 0.8333, 0.1667, 0.5328], ["Ga", 0.0, 0.5, 0.4908], ["Ga", 0.1667, 0.8333, 0.4908], ["Ga", 0.0, 0.0, 0.4908], ["Ga", 0.1667, 0.3333, 0.4908], ["Ga", 0.3333, 0.6667, 0.4908], ["Ga", 0.3333, 0.1667, 0.4908], ["Ga", 0.5, 0.5, 0.4908], ["Ga", 0.6667, 0.8333, 0.4908], ["Ga", 0.5, 0.0, 0.4908], ["Ga", 0.6667, 0.3333, 0.4908], ["Ga", 0.8333, 0.6667, 0.4908], ["Ga", 0.8333, 0.1667, 0.4908], ["N", 0.1667, 0.6667, 0.4771], ["N", 0.3333, 1.0, 0.4771], ["N", 0.1667, 0.1667, 0.4771], ["N", 0.3333, 0.5, 0.4771], ["N", 0.5, 0.8333, 0.4771], ["N", 0.5, 0.3333, 0.4771], ["N", 0.6667, 0.6667, 0.4771], ["N", 0.8333, 1.0, 0.4771], ["N", 0.6667, 0.1667, 0.4771], ["N", 0.8333, 0.5, 0.4771], ["N", 0.0, 0.8333, 0.4771], ["N", 1.0, 0.3333, 0.4771], ["Ga", 0.1667, 0.6667, 0.4351], ["Ga", 0.3333, 1.0, 0.4351], ["Ga", 0.1667, 0.1667, 0.4351], ["Ga", 0.3333, 0.5, 0.4351], ["Ga", 0.5, 0.8333, 0.4351], ["Ga", 0.5, 0.3333, 0.4351], ["Ga", 0.6667, 0.6667, 0.4351], ["Ga", 0.8333, 1.0, 0.4351], ["Ga", 0.6667, 0.1667, 0.4351], ["Ga", 0.8333, 0.5, 0.4351], ["Ga", 0.0, 0.8333, 0.4351], ["Ga", 1.0, 0.3333, 0.4351], ["N", 0.0, 0.5, 0.4213], ["N", 0.1667, 0.8333, 0.4213], ["N", 0.0, 0.0, 0.4213], ["N", 0.1667, 0.3333, 0.4213], ["N", 0.3333, 0.6667, 0.4213], ["N", 0.3333, 0.1667, 0.4213], ["N", 0.5, 0.5, 0.4213], ["N", 0.6667, 0.8333, 0.4213], ["N", 0.5, 0.0, 0.4213], ["N", 0.6667, 0.3333, 0.4213], ["N", 0.8333, 0.6667, 0.4213], ["N", 0.8333, 0.1667, 0.4213], ["Ga", 0.0, 0.5, 0.3793], ["Ga", 0.1667, 0.8333, 0.3793], ["Ga", 0.0, 0.0, 0.3793], ["Ga", 0.1667, 0.3333, 0.3793], ["Ga", 0.3333, 0.6667, 0.3793], ["Ga", 0.3333, 0.1667, 0.3793], ["Ga", 0.5, 0.5, 0.3793], ["Ga", 0.6667, 0.8333, 0.3793], ["Ga", 0.5, 0.0, 0.3793], ["Ga", 0.6667, 0.3333, 0.3793], ["Ga", 0.8333, 0.6667, 0.3793], ["Ga", 0.8333, 0.1667, 0.3793], ["N", 0.1667, 0.6667, 0.3656], ["N", 0.3333, 1.0, 0.3656], ["N", 0.1667, 0.1667, 0.3656], ["N", 0.3333, 0.5, 0.3656], ["N", 0.5, 0.8333, 0.3656], ["N", 0.5, 0.3333, 0.3656], ["N", 0.6667, 0.6667, 0.3656], ["N", 0.8333, 1.0, 0.3656], ["N", 0.6667, 0.1667, 0.3656], ["N", 0.8333, 0.5, 0.3656], ["N", 0.0, 0.8333, 0.3656], ["N", 1.0, 0.3333, 0.3656], ["H", 0.3333, 1.0, 0.3437], ["H", 0.1667, 0.1667, 0.3437], ["H", 0.3333, 0.5, 0.3437], ["H", 0.5, 0.8333, 0.3437], ["H", 0.6667, 0.6667, 0.3437], ["H", 0.6667, 0.1667, 0.3437], ["H", 0.8333, 0.5, 0.3437], ["H", 0.0, 0.8333, 0.3437], ["H", 1.0, 0.3333, 0.3437], ["Ga", 0.0012, 0.5004, 0.9996], ["Ga", 0.1643, 0.8359, 0.9992], ["Ga", 0.9911, 0.9909, 0.0021], ["Ga", 0.1618, 0.3246, 0.0], ["Ga", 0.3289, 0.6675, 0.0025], ["Ga", 0.3346, 0.1699, 0.0008], ["Ga", 0.4955, 0.5018, 0.9981], ["Ga", 0.6581, 0.8327, 0.0005], ["Ga", 0.4936, 0.0047, 0.9978], ["Ga", 0.6732, 0.3405, 0.9998], ["Ga", 0.8375, 0.6685, 0.0034], ["Ga", 0.8237, 0.1601, 0.9962], ["N", 0.1645, 0.6671, 0.0146], ["N", 0.3307, 0.004, 0.0137], ["N", 0.1645, 0.162, 0.0143], ["N", 0.3265, 0.4967, 0.0138], ["N", 0.4933, 0.8369, 0.0144], ["N", 0.5019, 0.3386, 0.0127], ["N", 0.6641, 0.6665, 0.0125], ["N", 0.8236, 0.9994, 0.014], ["N", 0.6667, 0.1698, 0.0127], ["N", 0.8376, 0.5024, 0.0156], ["N", 0.0011, 0.8325, 0.0163], ["N", 0.9945, 0.3263, 0.0111], ["Ga", 0.166, 0.667, 0.0559], ["Ga", 0.3333, 0.0002, 0.0554], ["Ga", 0.1668, 0.1659, 0.056], ["Ga", 0.3323, 0.4993, 0.0557], ["Ga", 0.4991, 0.8348, 0.0558], ["Ga", 0.5009, 0.3344, 0.0552], ["Ga", 0.6659, 0.6666, 0.0554], ["Ga", 0.8315, 0.0007, 0.0556], ["Ga", 0.6673, 0.1669, 0.0547], ["Ga", 0.8342, 0.5, 0.0565], ["Ga", 0.0012, 0.8335, 0.0568], ["Ga", 0.9984, 0.3316, 0.0546], ["N", 0.0, 0.5, 0.0695], ["N", 0.1667, 0.8333, 0.0695], ["N", 0.0, 0.0, 0.0695], ["N", 0.1667, 0.3333, 0.0695], ["N", 0.3333, 0.6667, 0.0695], ["N", 0.3333, 0.1667, 0.0695], ["N", 0.5, 0.5, 0.0695], ["N", 0.6667, 0.8333, 0.0695], ["N", 0.5, 0.0, 0.0695], ["N", 0.6667, 0.3333, 0.0695], ["N", 0.8333, 0.6667, 0.0695], ["N", 0.8333, 0.1667, 0.0695], ["Ga", 0.0, 0.5, 0.1115], ["Ga", 0.1667, 0.8333, 0.1115], ["Ga", 0.0, 0.0, 0.1115], ["Ga", 0.1667, 0.3333, 0.1115], ["Ga", 0.3333, 0.6667, 0.1115], ["Ga", 0.3333, 0.1667, 0.1115], ["Ga", 0.5, 0.5, 0.1115], ["Ga", 0.6667, 0.8333, 0.1115], ["Ga", 0.5, 0.0, 0.1115], ["Ga", 0.6667, 0.3333, 0.1115], ["Ga", 0.8333, 0.6667, 0.1115], ["Ga", 0.8333, 0.1667, 0.1115], ["N", 0.1667, 0.6667, 0.1253], ["N", 0.3333, 1.0, 0.1253], ["N", 0.1667, 0.1667, 0.1253], ["N", 0.3333, 0.5, 0.1253], ["N", 0.5, 0.8333, 0.1253], ["N", 0.5, 0.3333, 0.1253], ["N", 0.6667, 0.6667, 0.1253], ["N", 0.8333, 1.0, 0.1253], ["N", 0.6667, 0.1667, 0.1253], ["N", 0.8333, 0.5, 0.1253], ["N", 0.0, 0.8333, 0.1253], ["N", 1.0, 0.3333, 0.1253], ["Ga", 0.1667, 0.6667, 0.1673], ["Ga", 0.3333, 1.0, 0.1673], ["Ga", 0.1667, 0.1667, 0.1673], ["Ga", 0.3333, 0.5, 0.1673], ["Ga", 0.5, 0.8333, 0.1673], ["Ga", 0.5, 0.3333, 0.1673], ["Ga", 0.6667, 0.6667, 0.1673], ["Ga", 0.8333, 1.0, 0.1673], ["Ga", 0.6667, 0.1667, 0.1673], ["Ga", 0.8333, 0.5, 0.1673], ["Ga", 0.0, 0.8333, 0.1673], ["Ga", 1.0, 0.3333, 0.1673], ["N", 0.0, 0.5, 0.181], ["N", 0.1667, 0.8333, 0.181], ["N", 0.0, 0.0, 0.181], ["N", 0.1667, 0.3333, 0.181], ["N", 0.3333, 0.6667, 0.181], ["N", 0.3333, 0.1667, 0.181], ["N", 0.5, 0.5, 0.181], ["N", 0.6667, 0.8333, 0.181], ["N", 0.5, 0.0, 0.181], ["N", 0.6667, 0.3333, 0.181], ["N", 0.8333, 0.6667, 0.181], ["N", 0.8333, 0.1667, 0.181], ["Ga", 0.0, 0.5, 0.223], ["Ga", 0.1667, 0.8333, 0.223], ["Ga", 0.0, 0.0, 0.223], ["Ga", 0.1667, 0.3333, 0.223], ["Ga", 0.3333, 0.6667, 0.223], ["Ga", 0.3333, 0.1667, 0.223], ["Ga", 0.5, 0.5, 0.223], ["Ga", 0.6667, 0.8333, 0.223], ["Ga", 0.5, 0.0, 0.223], ["Ga", 0.6667, 0.3333, 0.223], ["Ga", 0.8333, 0.6667, 0.223], ["Ga", 0.8333, 0.1667, 0.223], ["N", 0.1667, 0.6667, 0.2368], ["N", 0.3333, 1.0, 0.2368], ["N", 0.1667, 0.1667, 0.2368], ["N", 0.3333, 0.5, 0.2368], ["N", 0.5, 0.8333, 0.2368], ["N", 0.5, 0.3333, 0.2368], ["N", 0.6667, 0.6667, 0.2368], ["N", 0.8333, 1.0, 0.2368], ["N", 0.6667, 0.1667, 0.2368], ["N", 0.8333, 0.5, 0.2368], ["N", 0.0, 0.8333, 0.2368], ["N", 1.0, 0.3333, 0.2368], ["H", 0.3333, 1.0, 0.2587], ["H", 0.1667, 0.1667, 0.2587], ["H", 0.3333, 0.5, 0.2587], ["H", 0.5, 0.8333, 0.2587], ["H", 0.6667, 0.6667, 0.2587], ["H", 0.6667, 0.1667, 0.2587], ["H", 0.8333, 0.5, 0.2587], ["H", 0.0, 0.8333, 0.2587], ["H", 1.0, 0.3333, 0.2587], ["N", 0.5087, 0.0347, 0.9583], ["O", 0.2297, 0.2246, 0.8303], ["Be", 0.2952, 0.4258, 0.6964], ["Si", 0.0169, 0.7772, 0.6702], ["O", 0.4066, 0.2376, 0.8729], ["Si", 0.0835, 0.0795, 0.8337], ["Si", 0.7308, 0.8012, 0.7489], ["O", 0.4567, 0.0129, 0.8257], ["O", 0.7666, 0.668, 0.8736], ["Si", 0.4603, 0.7143, 0.7197], ["Si", 0.5843, 0.9221, 0.6655], ["Si", 0.8492, 0.1391, 0.8149], ["O", 0.7883, 0.1138, 0.9543], ["Be", 0.4947, 0.739, 0.784], ["N", 0.8562, 0.2403, 0.8435], ["Si", 0.769, 0.7807, 0.659], ["Si", 0.7378, 0.6067, 0.9048], ["O", 0.3219, 0.6254, 0.6382], ["O", 0.7251, 0.3979, 0.9627], ["O", 0.0537, 0.45, 0.7332], ["O", 0.6455, 0.8393, 0.8648], ["O", 0.9005, 0.6131, 0.6637], ["O", 0.3755, 0.2144, 0.9575], ["N", 0.0343, 0.4869, 0.6431], ["N", 0.6858, 0.9845, 0.8145], ["O", 0.8826, 0.6785, 0.9637], ["Si", 0.8207, 0.1178, 0.9181], ["Si", 0.8876, 0.4608, 0.6602], ["O", 0.5865, 0.1022, 0.7758], ["N", 0.565, 0.6951, 0.8089], ["Si", 0.4136, 0.9516, 0.8582], ["Si", 0.4641, 0.6619, 0.9463], ["O", 0.3069, 0.6717, 0.731], ["O", 0.1683, 0.0234, 0.72], ["O", 0.1217, 0.8394, 0.6432], ["O", 0.6457, 0.6266, 0.6695], ["N", 0.1791, 0.7197, 0.9133], ["Si", 0.3748, 0.3126, 0.8459], ["Si", 0.4073, 0.4412, 0.7497], ["O", 0.7562, 0.7308, 0.9269], ["N", 0.0332, 0.8827, 0.9162], ["O", 0.6553, 0.4713, 0.7139], ["O", 0.0414, 0.0309, 0.866], ["O", 0.4809, 0.9319, 0.6417], ["O", 0.3459, 0.2799, 0.7409], ["N", 0.8399, 0.2472, 0.8961], ["Si", 0.6454, 0.6117, 0.795], ["O", 0.8434, 0.5515, 0.9159], ["O", 0.2574, 0.9343, 0.861], ["N", 0.5323, 0.8266, 0.6943], ["N", 0.9555, 0.9618, 0.9639], ["O", 0.8273, 0.7788, 0.6276], ["Si", 0.988, 0.3522, 0.8692], ["O", 0.9743, 0.1052, 0.8157], ["N", 0.2034, 0.8489, 0.758], ["O", 0.5712, 0.0648, 0.8725], ["O", 0.2924, 0.3219, 0.9126], ["Si", 0.6636, 0.3938, 0.8276], ["Si", 0.8356, 0.7048, 0.8423], ["O", 0.5848, 0.4671, 0.9031], ["N", 0.735, 0.5681, 0.8197], ["O", 0.2208, 0.4991, 0.6863], ["O", 0.2795, 0.462, 0.7603], ["O", 0.533, 0.4905, 0.7722], ["O", 0.0988, 0.7843, 0.6998], ["N", 0.4521, 0.5397, 0.7157], ["Si", 0.8644, 0.5239, 0.9489], ["O", 0.8199, 0.8345, 0.8304], ["N", 0.6779, 0.34, 0.8623], ["O", 0.6574, 0.9702, 0.9138], ["O", 0.7093, 0.0892, 0.6666], ["Si", 0.1638, 0.8815, 0.7281], ["Si", 0.2562, 0.404, 0.8874], ["Si", 0.1955, 0.5429, 0.7509], ["Si", 0.1959, 0.1799, 0.7245], ["O", 0.498, 0.3467, 0.8233], ["N", 0.4428, 0.5018, 0.958], ["Si", 0.6201, 0.5875, 0.7037], ["O", 0.6816, 0.8608, 0.6467], ["Si", 0.684, 0.2202, 0.6724], ["N", 0.736, 0.3353, 0.643], ["O", 0.1933, 0.7811, 0.815], ["N", 0.2122, 0.2549, 0.6917], ["N", 0.0138, 0.5232, 0.9587], ["Si", 0.9174, 0.1333, 0.7523], ["O", 0.0791, 0.1735, 0.7472], ["O", 0.1639, 0.2633, 0.9605], ["O", 0.5845, 0.8077, 0.9627], ["N", 0.1792, 0.8189, 0.9602], ["O", 0.7212, 0.3305, 0.8034], ["N", 0.3882, 0.7991, 0.8747], ["O", 0.8277, 0.9645, 0.7518], ["Si", 0.447, 0.1175, 0.9381], ["O", 0.115, 0.9694, 0.817], ["O", 0.5589, 0.2311, 0.9161], ["Si", 0.5449, 0.832, 0.8902], ["Si", 0.1409, 0.8604, 0.8351], ["O", 0.3207, 0.2128, 0.6414], ["Si", 0.5351, 0.9792, 0.7999], ["O", 0.7671, 0.72, 0.7726], ["Be", 0.0263, 0.106, 0.947], ["O", 0.3688, 0.4427, 0.8616], ["O", 0.0433, 0.0799, 0.6425], ["Si", 0.2139, 0.6412, 0.885], ["N", 0.8665, 0.2067, 0.78], ["Be", 0.0143, 0.9974, 0.8964], ["Si", 0.3263, 0.3345, 0.946], ["O", 0.3155, 0.0169, 0.9182], ["Si", 0.6717, 0.8352, 0.8299], ["O", 0.1819, 0.3496, 0.6402], ["Si", 0.1745, 0.8683, 0.9244], ["O", 0.9138, 0.8432, 0.6771], ["O", 0.993, 0.7438, 0.8479], ["N", 0.7633, 0.3352, 0.7439], ["N", 0.5597, 0.1986, 0.695], ["O", 0.7326, 0.735, 0.7182], ["Si", 0.6677, 0.3324, 0.7147], ["O", 0.1617, 0.6007, 0.7789], ["O", 0.5056, 0.7075, 0.9136], ["Si", 0.1853, 0.208, 0.6567], ["N", 0.0771, 0.5249, 0.8661], ["Si", 0.8981, 0.3409, 0.7237], ["Si", 0.247, 0.7717, 0.7835], ["Si", 0.7334, 0.2482, 0.7757], ["Be", 0.6172, 0.9815, 0.9476], ["Si", 0.1881, 0.4998, 0.6536], ["N", 0.4191, 0.8246, 0.7865], ["O", 0.9536, 0.0885, 0.9169], ["O", 0.3116, 0.6546, 0.9595], ["Si", 0.1682, 0.6677, 0.9477], ["N", 0.8379, 0.3676, 0.6917], ["O", 0.5611, 0.756, 0.7509], ["O", 0.2639, 0.5388, 0.9027], ["Si", 0.9113, 0.8229, 0.9427], ["Si", 0.5571, 0.3204, 0.8887], ["O", 0.0994, 0.2983, 0.8764], ["O", 0.8792, 0.1866, 0.7229], ["Si", 0.7234, 0.2114, 0.8676]]}, "definitions": "The barrier for holes is the channel's valence edge less the insulator's, and that for electrons is the insulator's conduction edge less the channel's. By our own rule, the glass's valence edge passes over one filled level for every 20 anions, which in oxides usually puts it 0.2 to 0.7 eV under the highest, and with nitrogen can put it further. Its conduction edge passes over up to as many empty levels that are spread over fewer than ten atoms.", "notes_on_the_results": {"why_null": "Most of this design's stacks have no gap, so charge can cross their interfaces and pin the line-up. The mean barriers are left null, as are those of each stack with no gap."}, "run_times": ["r²SCAN and HSE06 on the channel's crystal (4 atoms): 11 s on 16 vCPUs (Intel Xeon).", "melt, quench and vibrations of the glass with PET-MAD, 6 runs (127 atoms): 2,268 to 2,309 s each on 4 vCPUs (AMD EPYC).", "r²SCAN relaxation of the glass in the DFT code, 6 runs (127 atoms): 237 to 465 s each on 16 vCPUs (Intel Xeon).", "levels of the glass in the DFT code, once with HSE06 and twice with dielectric-dependent PBE0, 6 runs (127 atoms): 302 to 449 s each on 16 vCPUs (Intel Xeon).", "melt and quench of the insulator on the channel with PET-MAD, 10 runs (306 atoms): 873 to 1,960 s each on 16 vCPUs (AMD EPYC, Intel Xeon).", "r²SCAN relaxation of the stack in the DFT code, 10 runs (396 atoms): 443 to 1,094 s each on 16 vCPUs (Intel Xeon)."]}